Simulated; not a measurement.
{"formula": "InTa(PO4)2", "space_group": "C2/m", "property": "lattice thermal conductivity", "of": {"temperature_K": 300}, "method": {"name": "harmonic phonons by finite displacements in r²SCAN", "program": "Our DFT code for the forces and phonopy 4.13 for the interpolation, with our own scripts for the force constants and sums", "known_error": "In our tests of r²SCAN, 11 of 136 crystals with a measured structure had an imaginary mode, and in 7 crystals whose lowest mode was at 20i to 73i cm⁻¹, VASP's lay within 9 cm⁻¹ of it."}, "notes": ["Wavevectors q are in the reciprocal axes of the conventional cell.", "The values leave out spin–orbit coupling.", "The remaining notes are on the crystal's structure and ground state.", "The gap in r²SCAN is typically 20 to 30% too narrow, by our tests."], "caution": "Some of these results are doubtful; see the notes after them.", "values": {"conductivity_W_per_m_K": null}, "structure": {"cell": {"a": 8.621, "b": 5.242, "c": 8.384, "beta": 91.5}, "sites": [["In", "2a", 0, 0, 0], ["Ta", "2c", 0, 0, 0.5], ["P", "4i", 0.3518, 0, 0.7034], ["O", "4i", 0.2127, 0, 0.581], ["O", "4i", 0.3064, 0, 0.8722], ["O", "8j", 0.0491, 0.2633, 0.3411]], "relaxed_in": "r²SCAN", "starting_structure": "a calculated one from the Alexandria database"}, "ground_state": {"method": "r²SCAN", "program": "our DFT code", "energy_above_hull_meV_per_atom": 76, "magnetic_order": "none"}, "notes_on_the_results": {"notes": ["No conductivity was calculated, since the Boltzmann equation needs every phonon to be real.", "There are imaginary modes at 6 of the 6 wavevectors that were calculated. The lowest calculated mode is 54i cm⁻¹ at q = (1, 0, 1/2). It has 64% of its kinetic energy on O and 35% on In. O moves furthest. So the crystal would distort at 0 K, unless zero-point motion prevents it. Heat can make such a structure stable, which harmonic phonons can't show."]}, "run_times": {"this_property": ["Our DFT code, r²SCAN single point, 27 runs (12 atoms, 128 k-points): 22 to 33 s each on 4 vCPUs (AMD EPYC), summing to 12 min.", "Our DFT code, r²SCAN single point, 74 runs (24 atoms, 64 k-points): 11 to 19 s each on 16 vCPUs, summing to 18 min.", "Our DFT code, r²SCAN DFPT permittivity and Born charges with their ground state (12 atoms, 96 k-points, further k-points of its own for the field's response): 17 s on 16 vCPUs (AMD EPYC).", "phonopy, phonon spectrum and thermal properties from given force constants (12 atoms): 4 s on 4 vCPUs (AMD EPYC).", "phonopy, phonon density of states from given force constants (12 atoms): 3 s on 4 vCPUs (AMD EPYC).", "Together these used 5.8 vCPU-hours."]}}